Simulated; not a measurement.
{"formula": "Lu2Br3", "space_group": "C2/m", "property": "effective masses", "method": {"name": "r²SCAN+rVV10 without spin–orbit coupling or phonons, as the bare bands' conductivity masses, averaged over each edge's carriers at 300 K", "program": "The DFT code and BoltzTraP2 26.3.1", "known_error": "We have no test on bands as narrow as its holes', whose masses depend strongly on the functional, and whose real carriers often hop as small polarons, while in our tests the electrons' masses of 12 semiconductors were 8% off HSE06's."}, "notes": ["A carrier's mass is the harmonic mean over directions.", "The distance to the next band is the least at one k-point, among the states within 0.1 eV of the edge.", "Coordinates of k are in the reciprocal axes of the conventional cell."], "caution": "The crystal's structure or ground state is in some doubt; see the notes after the results.", "structure": {"cell": {"a": 16.807, "b": 3.763, "c": 9.995, "beta": 109.59}, "sites": [["Lu", "4i", 0.0831, 0, 0.4631], ["Lu", "4i", 0.4173, 0, 0.2452], ["Br", "4i", 0.1437, 0, 0.9668], ["Br", "4i", 0.2932, 0, 0.3703], ["Br", "4i", 0.4188, 0, 0.7532]], "relaxed_in": "r²SCAN+rVV10", "starting_structure": "a calculated one from the Alexandria database"}, "values": {"electron_mass_mₑ": 1.4, "electron_masses_by_direction_mₑ": {"along b": 0.85, "at 6° from c": 1.7, "at 6° from the normal to the bc plane": 3.3}, "electron_density_of_states_mass_mₑ": 2.3, "effective_density_of_conduction_states_at_300_K_per_cm3": 8.9e+19, "conduction_bottom_at": "near k = (0, 0.44, 0.5)", "distance_to_the_next_conduction_band_eV": 0.33, "hole_mass_mₑ": 4.2, "hole_masses_by_direction_mₑ": {"at 21° from [101]": 2.0, "along b": 6.5, "at 9° from [10−1]": 19}, "hole_density_of_states_mass_mₑ": 6.6, "effective_density_of_valence_states_at_300_K_per_cm3": 4.3e+20, "valence_top_at": "Γ", "distance_to_the_next_valence_band_eV": 0.27}, "ground_state": {"method": "r²SCAN+rVV10", "program": "dft", "energy_above_hull_meV_per_atom": 27, "magnetic_order": "none"}, "notes_on_the_results": {"notes": ["The remaining notes are on the crystal's structure and ground state.", "Another structure of this formula, one built by analogy with a form of Y₂Br₃, in space group C2/m too but with its atoms arranged differently, lies 5 meV per atom below the crystal.", "At its size, the gap in r²SCAN+rVV10 is typically 20 to 40% too narrow, by our tests, and can be under half the real one."]}, "run_times": {"this_property": ["r²SCAN+rVV10 single point with band energies, 5 runs (10 atoms, 90 k-points): from 5 s (bands at 60 k-points) to 24 s (bands at 290 k-points) on 16 vCPUs, summing to 91 s.", "r²SCAN+rVV10 single point with band energies (10 atoms, 90 k-points, bands at 2 k-points): 8 s on 4 vCPUs (AMD EPYC).", "BoltzTraP2, band interpolation and Boltzmann transport (10 atoms, 5 bands, 567 irreducible k-points): 5 s on 4 vCPUs (AMD EPYC).", "Together these used 25 vCPU-minutes."]}}